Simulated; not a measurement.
{"formula": "Ca7CoN6", "space_group": "Pbcn", "property": "relaxed structure and formation energy", "method": {"name": "r²SCAN", "program": "dft", "known_error": "On compounds other than oxides and halides in our tests, it missed measured formation enthalpies by 0.06 eV per atom and volumes by 1.6% on average. Its competing phases and elements may have used any of our builds. Put on one zero, their energies agreed within 0.13 meV per atom in nine of ten, but about one magnetic run in fifty ended in another state."}, "notes": ["A learned potential took the relaxation's first steps, and DFT finished it. No distortion of lower symmetry was looked for, except any that an order of spins or orbitals brings, so the crystal may be unstable against one.", "The hull is built from a list of measured and predicted phases of these elements, in the same method. Most of those were relaxed by a learned potential and then loosely by DFT, which in a few left the potential's cell as it was.", "In our tests the cohesive energies of 22 transition metals missed by 0.4 eV per atom on average, and a compound carries its elements' errors in proportion.", "A label such as Ca1 counts that element's sites, in the structure's order.", "The formation energy is relative to fcc Ca, ferromagnetic fcc Co (lower in r²SCAN than its usual form) and N₂ molecules.", "r²SCAN can choose the wrong magnetic order, or give one to a crystal that really has none."], "caution": "Some of these results are doubtful; see the notes after them.", "values": {"formation_energy_eV_per_atom": -0.826, "energy_above_hull_meV_per_atom": 74, "cohesive_energy_eV_per_atom": 4.26, "band_gap_eV": 0.67, "gap_is_direct": true, "least_direct_gap_eV": 0.67, "density_g_per_cm3": 3.26, "volume_Å3_per_atom": 15.4, "magnetic_order": "antiferromagnetic", "kind_of_order_is_decided_in_this_method": true, "net_moment_μB_per_formula_unit": 0.0, "dimensions_of_bonding": 3, "is_polar": false, "nearest_neighbours_Å": {"Co–N": 1.88, "Ca–N": 2.32}, "neighbours": {"Ca1": "4 N (2 at 2.46 and 2 at 2.53 Å) [CaN₄, with angles of 74, 78 and 128°]", "Ca2 and Ca4": "5 N (4 at 2.36 to 2.60 and 1 at 2.87 to 2.91 Å) [more N from 3.38 Å]", "Ca3": "5 N at 2.32 to 2.69 Å", "Co": "4 N (2 at 1.88 and 2 at 1.90 Å) [CoN₄ tetrahedron]", "N1": "1 Co at 1.88 Å and 6 Ca at 2.38 to 2.91 Å", "N2": "1 Co at 1.90 Å and 5 Ca at 2.32 to 2.60 Å", "N3": "6 Ca at 2.36 to 2.47 Å"}, "shortest_distances_of_other_pairs_Å": {"Ca–Co": 2.95, "Ca–Ca": 3.03}, "lowest_mixture_of_other_formulas": [{"formula": "Ca6CoN5", "space_group": "P6_3/mcm", "share_of_atoms": 0.857, "formation_energy_eV_per_atom": -0.907, "structure_is_by_analogy": true}, {"formula": "CaN", "space_group": "C2/m", "share_of_atoms": 0.143, "formation_energy_eV_per_atom": -0.856, "structure_is_by_analogy": true}], "energy_above_that_mixture_meV_per_atom": 74}, "structure": {"cell": {"a": 10.787, "b": 6.153, "c": 12.994}, "sites": [["Ca", "4c", 0, 0.0643, 0.25], ["Ca", "8d", 0.039, 0.2298, 0.5262], ["Ca", "8d", 0.1997, 0.3975, 0.1189], ["Ca", "8d", 0.2284, 0.3581, 0.8739], ["Co", "4c", 0, 0.5721, 0.25], ["N", "8d", 0.0482, 0.3923, 0.3602], ["N", "8d", 0.1342, 0.2473, 0.7095], ["N", "8d", 0.1663, 0.0962, 0.9963]], "relaxed_in": "r²SCAN", "before_relaxation": {"source": "a calculated one from the Materials Project", "space_group": "Pbcn", "cell": {"a": 10.856, "b": 6.244, "c": 12.926}, "sites": [["Ca", "4c", 0, 0.0545, 0.25], ["Ca", "8d", 0.0391, 0.2302, 0.5227], ["Ca", "8d", 0.2026, 0.3882, 0.1236], ["Ca", "8d", 0.2261, 0.3585, 0.8743], ["Co", "4c", 0, 0.5648, 0.25], ["N", "8d", 0.0508, 0.3857, 0.3535], ["N", "8d", 0.1275, 0.2578, 0.7089], ["N", "8d", 0.1665, 0.0927, 0.9976]]}}, "notes_on_the_results": {"notes": ["Through its 4 to 5 N, each Ca shares edges with 0 to 7 Ca and 1 to 2 Co, and corners with 10 to 18 Ca (Ca–N–Ca 77 to 166°) and 0 to 1 Co. Through its 4 N, Co shares edges with 8 Ca, and corners with 6 Ca.", "No other structure of this formula was found to lie lower.", "The band gap is direct, at Γ. The valence bands are as high at a point near k = (0, 0.22, 0), to within 0.01 eV. Here k is in the reciprocal axes of the conventional cell.", "Without a U, the gap in r²SCAN of a compound with moments on an open d shell can be several times too narrow."]}, "run_times": {"relaxation_and_ground_state": ["The learned potential PET-OMat, first guess at the structure, which DFT may not use (56 atoms): 10 s on 4 vCPUs (AMD EPYC).", "r²SCAN single point, 18 runs: from 11 s (56 atoms, 16 k-points, light settings) to 56 s (112 atoms, 8 k-points, spin-polarised, light settings) on 16 vCPUs (AMD EPYC), summing to 11 min.", "r²SCAN relaxation, 4 runs (56 atoms): from 27 s (54 k-points, 2 steps) to 60 s (24 k-points, spin-polarised, 4 steps) on 16 vCPUs, summing to 2.9 min.", "r²SCAN single point with band energies, 2 runs (56 atoms, 54 k-points, spin-polarised): 1.7 min (bands at 14 k-points) and 2.7 min (bands at 68 k-points) on 16 vCPUs.", "Together these used 4.8 vCPU-hours."]}}